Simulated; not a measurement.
{"formula": "CuGaTeS", "space_group": "I2_12_12_1", "property": "lattice thermal conductivity", "of": {"temperature_K": 600}, "method": {"name": "the phonons' Boltzmann equation with three-phonon, four-phonon and isotope scattering, and wave-like tunnelling between branches, on forces from r²SCAN", "program": "The DFT code, phono3py 4.13 and FourPhonon 1.3, with our own scripts for the force constants", "known_error": "In our test of r²SCAN near 300 K on 7 crystals with such strongly damped phonons, it was typically a factor of 1.4 from the measured value, and mostly too low."}, "notes": ["Te and S are ordered here on sites with like surroundings, over which a real sample may mix them at random. The conductivity is the ordered model's. Scattering by disorder is left out, so the disordered alloy's may be several times lower, above all where it mixes unlike masses.", "The conductivity is a mean over directions, for the perfect lattice as it is at 0 K, whether or not that survives to this temperature.", "The force constants were fitted to the forces in 178 randomly displaced supercells, with Born charges found by perturbation theory with r²SCAN.", "The strongest bonds set the cubic forces' share, which says little of a loosely held atom.", "The carriers' medians are weighted by the heat that each mode carries, and that of the free path needn't be the product of the other two. These medians follow whichever modes still carry the heat, so more scattering can raise them.", "Branches are counted from the lowest at each wavevector.", "The phonons' mesh has 1,210 wavevectors, and a listed mode's share of the heat is that of all its equivalent wavevectors together. The modes nearest Γ also stand for the longer waves that the mesh misses, so their shares, and those of the lowest frequencies, depend on the mesh. The four-phonon rates are sampled at random, so the lifetime and share of a mode that is scattered mostly that way can be far off.", "Tunnelling between branches is in the conductivity, and is left out of the shares of the heat and of the medians.", "Wavevectors q are in the reciprocal axes of the conventional cell.", "The values leave out spin–orbit coupling.", "The remaining notes are on the crystal's structure and ground state.", "r²SCAN puts Cu's and Ag's filled d levels too high, so such a compound's gap is typically 0.6 to 1.1 eV too narrow, and can close."], "caution": "Some of these results are doubtful; see the notes after them.", "structure": {"cell": {"a": 5.652, "b": 5.713, "c": 11.261}, "sites": [["Cu", "4c", 0, 0.25, 0.0992], ["Ga", "4c", 0, 0.25, 0.6142], ["Te", "4a", 0.2303, 0, 0.25], ["S", "4b", 0.25, 0.5079, 0]], "relaxed_in": "r²SCAN", "starting_structure": "a calculated one from the Open Quantum Materials Database"}, "values": {"conductivity_W_per_m_K": 2.5, "conductivity_by_axis_W_per_m_K": {"a": 2.5, "b": 2.6, "c": 2.4}, "isotopically_pure_conductivity_W_per_m_K": 2.5, "conductivity_in_100_nm_grains_W_per_m_K": 1.6, "conductivity_by_axis_within_one_100_nm_grain_W_per_m_K": {"a": 1.7, "b": 1.7, "c": 1.4}, "frequency_below_which_heat_is_carried_in_100_nm_grains_cm-1": {"50%": 42, "90%": 72}, "percent_of_heat_by_the_lowest_three_branches_in_100_nm_grains": 88, "lattice_thermal_diffusivity_mm2_per_s": 1.4, "isochoric_heat_capacity_MJ_per_m3_K": 1.79, "heat_carriers": {"median_free_path_nm": 47, "median_speed_km_per_s": 2.2, "median_lifetime_ps": 20, "percent_of_heat_capacity_that_carries_half_the_heat": 0.64}, "frequency_below_which_heat_is_carried_cm-1": {"50%": 36, "90%": 58}, "percent_of_heat_by_frequency_cm-1": {"0 to 20": 16, "20 to 30": 20, "30 to 40": 24, "40 to 50": 20, "50 to 60": 12, "60 to 70": 2, "70 to 80": 1, "80 to 90": 1, "over 90": 4}, "percent_of_heat_by_branch": {"1": 39, "2": 32, "3": 21, "4": 1, "5": 1, "6": 1, "7 to 24": 5}, "modes_that_carry_the_most_heat": [{"branch": 3, "at": "q = (0, 0, 1/5)", "equivalent_wavevectors": 2, "frequency_cm-1": 25, "speed_km_per_s": 4.1, "lifetime_ps": 65, "percent_of_heat": 3.6}, {"branch": 3, "at": "q = (1/11, 0, 1/5)", "equivalent_wavevectors": 4, "frequency_cm-1": 35, "speed_km_per_s": 4.2, "lifetime_ps": 24, "percent_of_heat": 2.2}, {"branch": 3, "at": "q = (0, 1/11, 1/5)", "equivalent_wavevectors": 4, "frequency_cm-1": 36, "speed_km_per_s": 4.2, "lifetime_ps": 24, "percent_of_heat": 2.2}, {"branch": 3, "at": "q = (1/11, 1/11, 1/5)", "equivalent_wavevectors": 8, "frequency_cm-1": 45, "speed_km_per_s": 4.2, "lifetime_ps": 13, "percent_of_heat": 2.2}, {"branch": 1, "at": "q = (1/11, 1/11, 0)", "equivalent_wavevectors": 4, "frequency_cm-1": 13, "speed_km_per_s": 1.8, "lifetime_ps": 140, "percent_of_heat": 2.2}, {"branch": 3, "at": "q = (1/11, 1/11, 0)", "equivalent_wavevectors": 4, "frequency_cm-1": 35, "speed_km_per_s": 4.4, "lifetime_ps": 22, "percent_of_heat": 2.1}, {"branch": 1, "at": "q = (1/11, 1/11, 1/5)", "equivalent_wavevectors": 8, "frequency_cm-1": 20, "speed_km_per_s": 2.0, "lifetime_ps": 52, "percent_of_heat": 2.0}, {"branch": 3, "at": "q = (1/11, 0, 0)", "equivalent_wavevectors": 2, "frequency_cm-1": 22, "speed_km_per_s": 4.1, "lifetime_ps": 40, "percent_of_heat": 1.9}], "heat_capacity_weighted_anharmonic_linewidth_percent_of_frequency": 7.3, "that_linewidth_without_four_phonon_scattering_percent": 4.5, "cubic_forces_at_classical_thermal_displacements_percent_of_harmonic": 30, "four_phonon_percent_of_heat_carrying_phonons_scattering": 23, "tunnelling_percent_of_conductivity": 7}, "ground_state": {"method": "r²SCAN", "program": "dft", "energy_above_hull_meV_per_atom": 66, "magnetic_order": "none"}, "notes_on_the_results": {"notes": ["The conductivity would be 30% higher without four-phonon scattering, and unchanged in the relaxation-time approximation.", "Our own correction for the longest sound waves, which phono3py's mesh samples poorly, gives 13% of the conductivity.", "The grains' walls are taken to scatter every phonon. The conductivity in grains includes 0.17 W/(m K) of tunnelling, which was calculated again with the walls' scattering added to the modes' widths. The values by axis within one grain include tunnelling.", "Tunnelling isn't calculated again for the mean values without four-phonon scattering and with one isotope of each element, but is held at 0.17 W/(m K).", "By the fitted force constants, the lowest optical mode at Γ is 59 cm⁻¹, with 55% of its kinetic energy on Cu, 24% on Te and 13% on Ga; and the lowest mode of the waves that double the cell, at q = (1/2, 1/2, 0), is 45 cm⁻¹, with 61% of its kinetic energy on Te, 25% on Cu and 13% on Ga. A mode can be low because its atoms are heavy, so these shares needn't show which atom is held most loosely.", "At 600 K its phonons are strongly damped. Heat then also shifts their frequencies, which is left out, and can change the value by a third or more.", "A separate calculation of its harmonic spectrum, by frozen waves, found no imaginary mode at its own wavevectors."]}, "run_times": {"this_property": ["Drawing of randomly displaced supercells: 1 s on 4 vCPUs (Intel Xeon).", "r²SCAN single point, 64 runs: from 9 s to 25 s (both of those: 40 atoms, 9 k-points) on 16 vCPUs, summing to 16 min.", "r²SCAN single point, 118 runs: from 19 s (24 atoms, 12 k-points) to 48 s (32 atoms, 12 k-points) on 4 vCPUs (AMD EPYC), summing to 59 min.", "r²SCAN DFPT permittivity and Born charges with their ground state (8 atoms, 200 k-points, further k-points of its own for the field's response): 56 s on 16 vCPUs (AMD EPYC).", "phono3py and FourPhonon, phonon Boltzmann transport with three-phonon scattering and randomly sampled four-phonon processes, after a fit of force constants to given forces (8 atoms, 1,210 three-phonon q-points): 4.1 min on 16 vCPUs (AMD EPYC).", "Together these used 9.4 vCPU-hours."]}}